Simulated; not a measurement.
{"formula": "Y2MgCo", "space_group": "P4/mmm", "property": "electric field gradients and quadrupole couplings", "method": {"name": "r²SCAN", "program": "dft", "known_error": "In our tests on 74 crystals, none a known magnet or with a U, 83 quadrupole couplings lay typically 10% from the measured ones, but small ones can be far off, and in four salts with nearly degenerate d orbitals Fe's Mössbauer splittings were mostly 1.6 to 3 times too large."}, "notes": ["The gradients are for atoms at rest. Vzz is the tensor's principal value of largest size. A coupling is the size of eQVzz/h, for the isotope's tabulated quadrupole moment Q (Stone, IAEA, INDC(NDS)-0833, 2021).", "The gradients are those of the magnetic state, whose order, uneven filling of the orbitals or slight distortion can give a site a gradient or an asymmetry that the structure's symmetry forbids. Where it makes a site's atoms differ, the largest is given. An NQR line leaves out the hyperfine field of that order, which would split it.", "The remaining notes are on the crystal's structure and ground state.", "r²SCAN can give a metal moments that are too large, or that the real one lacks, and can choose the wrong order."], "caution": "Some of these results are doubtful; see the notes after them.", "structure": {"cell": {"a": 3.45, "c": 8.055}, "sites": [["Y", "2g", 0, 0, 0.2976], ["Mg", "1c", 0.5, 0.5, 0], ["Co", "1d", 0.5, 0.5, 0.5]], "relaxed_in": "r²SCAN", "starting_structure": "a calculated one from the Alexandria database"}, "values": {"sites": {"Y": {"Vzz_1e21_V_per_m2": 1.13, "asymmetry": 0.0}, "Mg": {"Vzz_1e21_V_per_m2": -0.83, "asymmetry": 0.0, "isotope": "25Mg", "quadrupole_coupling_size_MHz": 4.02, "highest_NQR_line_MHz": 1.2}, "Co": {"Vzz_1e21_V_per_m2": 1.02, "asymmetry": 0.0, "Vzz_axis": "along c", "isotope": "59Co", "quadrupole_coupling_size_MHz": 10.3, "highest_NQR_line_MHz": 2.21}}}, "ground_state": {"method": "r²SCAN", "program": "dft", "energy_above_hull_meV_per_atom": 0, "magnetic_order": "ferromagnetic"}, "notes_on_the_results": {"notes": ["By Löwdin's projections, Co's d orbitals hold 7.79 electrons, and dxy + dx²−y² − (dxz + dyz)/2 − dz² is −0.02, with z along the axis of Vzz. These counts move charge from anions to cations, so they compare only between sites with like neighbours, and to about 0.03 electron. A positive imbalance makes Vzz more positive, but uneven p orbitals, which aren't counted, often outweigh it.", "At Y and Mg, a coarser mesh of k-points may change the gradient by up to a quarter, or by 0.04 × 10²¹ V/m² where it is small."]}, "run_times": {"this_property": ["r²SCAN single point with electric field gradients, 2 runs (4 atoms, spin-polarised): 43 s (4,046 k-points) and 90 s (10,368 k-points) on 16 vCPUs (Intel Xeon).", "r²SCAN single point (4 atoms, 3,136 k-points, spin-polarised): 37 s on 16 vCPUs (Intel Xeon).", "Together these used 45 vCPU-minutes."]}}